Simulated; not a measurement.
{"formula": "Ag3AuSeS", "space_group": "I2_13", "property": "point defect", "of": {"defect": "Se on S's site"}, "method": {"name": "HSE06 supercell at one k-point, with the atoms held where r²SCAN left them after a search in PBEsol, and corrected for its size", "program": "VASP 6.6.1, with our DFT code for the band gap and the permittivities, and pydefect 0.10.1 for the correction"}, "notes": ["Charges from +2 to −2 were calculated, in a supercell of 48 atoms whose images lie 9.9 Å apart. There, at one mean-value k-point, away from Γ, VASP relaxed 15 defect structures with PBEsol, and then, with r²SCAN, the best at each charge that the defect held. A relaxation stops, often at its first step in the second functional, once it is predicted to gain under 4 meV more in the first or 8 meV in the second, and that gain is counted. One that runs out of steps may have up to 50 meV left. The size correction (after Kumagai and Oba) uses a static permittivity of 21, from our DFT code's perturbation theory with r²SCAN. That functional gives this crystal a direct gap of only 0.49 eV, so the permittivity is a rough one, from a coarse k-mesh that avoids the points of high symmetry.", "An electron that might trap itself beside it wasn't sought. Only the nearest neighbours are listed, so longer bonds may be left out.", "The remaining notes are on the crystal's structure and ground state.", "r²SCAN puts Cu's and Ag's filled d levels too high, so such a compound's gap is typically 0.6 to 1.1 eV too narrow, and can close."], "values": {"host_band_gap_eV": 1.0, "stable_charges": [0], "transition_levels": []}, "structure": {"cell": {"a": 9.905}, "sites": [["Ag", "12b", 0.3694, 0, 0.25], ["Ag", "12b", 0.8633, 0, 0.25], ["Au", "8a", 0.1245, 0.1245, 0.1245], ["Se", "8a", 0.4808, 0.4808, 0.4808], ["S", "8a", 0.2622, 0.2622, 0.2622]], "relaxed_in": "r²SCAN", "starting_structure": "a calculated one from the Materials Project"}, "ground_state": {"method": "r²SCAN", "program": "our DFT code", "energy_above_hull_meV_per_atom": 5, "magnetic_order": "none"}, "notes_on_the_results": {"notes": ["VASP then ran HSE06 on one of the defect's structures and on the perfect cell, with the atoms held. Those are the states that were stable in r²SCAN or might become so, and the hybrid hasn't tested any other charge. The valence-band top is the perfect cell's highest level, moved by r²SCAN's step from its k-point to the true top, and the gap of 1.0 eV is HSE06's by our DFT code. These values leave out spin–orbit coupling, which widens the ground state's gap by 0.02 eV.", "The defect is neutral at every Fermi level, with no level found in the gap. No positive state was found to be stable in the gap. No negative state was found to be stable in the gap.", "Counting from the valence-band top, the study from r²SCAN's energies, in the same gap, has no level in the gap.", "At a charge of 0, it has 1 Au at 2.51 Å and 6 Ag at 2.74 to 2.85 Å, where S had 1 Au at 2.36 Å and 6 Ag at 2.67 to 2.81 Å."], "on_the_method": {"known_error": "This sort of defect wasn't checked systematically, but donors' levels deeper than 0.1 eV were 0.3 eV from measured ones on average, and anion vacancies' 0.5 eV."}}, "run_times": {"this_property": ["Our DFT code, HSE06 single point with band energies (24 atoms, 32 k-points, bands at 1 k-point): 2.5 min on 32 vCPUs (Intel Xeon).", "Our DFT code, r²SCAN single point with band energies (24 atoms, 32 k-points, bands at 4 k-points): 40 s on 4 vCPUs (Intel Xeon).", "Our DFT code, r²SCAN DFPT permittivity and Born charges with their ground state (24 atoms, 3×3×3 k-mesh): 20 min on 16 vCPUs (Intel Xeon).", "Our DFT code, r²SCAN DFPT Γ-point phonons with their ground state (24 atoms, 3×3×3 k-mesh): 68 min on 16 vCPUs (AMD EPYC).", "pydefect, finite-size charge corrections, 12 runs: 2 s each on 4 vCPUs (AMD EPYC), summing to 24 s.", "Its runs, timed or not, include those on the perfect crystal, and the semilocal search for the defect's structures."]}}